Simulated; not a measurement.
{"formula": "BaSr2In2O6", "space_group": "I4mm", "property": "lattice thermal conductivity", "of": {"temperature_K": 300}, "method": {"name": "harmonic phonons by finite displacements in r²SCAN", "program": "Our DFT code for the forces and phonopy 4.13 for the interpolation, with our own scripts for the force constants and sums", "known_error": "In our tests of r²SCAN, 11 of 136 crystals with a measured structure had an imaginary mode, and in 7 crystals whose lowest mode was at 20i to 73i cm⁻¹, VASP's lay within 9 cm⁻¹ of it."}, "notes": ["Wavevectors q are in the reciprocal axes of the conventional cell.", "The remaining notes are on the crystal's structure and ground state.", "The gap of an oxide of Zn, Cd, In or tetravalent Sn in r²SCAN is often half the real one."], "caution": "Some of these results are doubtful; see the notes after them.", "values": {"conductivity_W_per_m_K": null}, "structure": {"cell": {"a": 4.143, "c": 20.713}, "sites": [["Ba", "2a", 0, 0, 0], ["Sr", "2a", 0, 0, 0.1837], ["Sr", "2a", 0, 0, 0.3643], ["In", "2a", 0, 0, 0.5843], ["In", "2a", 0, 0, 0.7811], ["O", "2a", 0, 0, 0.4827], ["O", "2a", 0, 0, 0.8807], ["O", "4b", 0, 0.5, 0.1057], ["O", "4b", 0, 0.5, 0.2637]], "relaxed_in": "r²SCAN", "starting_structure": "a calculated one from the Materials Project"}, "ground_state": {"method": "r²SCAN", "program": "our DFT code", "energy_above_hull_meV_per_atom": 46, "magnetic_order": "none"}, "notes_on_the_results": {"notes": ["No conductivity was calculated, since the Boltzmann equation needs every phonon to be real.", "There are imaginary modes at 4 of the 4 wavevectors that were calculated. The lowest calculated mode is 95i cm⁻¹ at q = (1/2, 1/2, 0). It has 65% of its kinetic energy on O and 34% on Sr, and moves the atoms mostly perpendicular to c. O moves furthest. So the crystal would distort at 0 K, unless zero-point motion prevents it. Heat can make such a structure stable, which harmonic phonons can't show."]}, "run_times": {"this_property": ["Our DFT code, r²SCAN single point (11 atoms, 200 k-points): 15 s on 4 vCPUs (AMD EPYC).", "Our DFT code, r²SCAN single point, 60 runs: from 8 s (11 atoms, 200 k-points) to 25 s (22 atoms, 100 k-points) on 16 vCPUs (AMD EPYC), summing to 17 min.", "Our DFT code, r²SCAN DFPT permittivity and Born charges with their ground state (11 atoms, 100 k-points, further k-points of its own for the field's response): 16 s on 16 vCPUs (AMD EPYC).", "phonopy, phonon spectrum and thermal properties from given force constants (11 atoms): 4 s on 4 vCPUs (AMD EPYC).", "phonopy, phonon density of states from given force constants (11 atoms): 3 s on 4 vCPUs (AMD EPYC).", "Together these used 4.5 vCPU-hours."]}}